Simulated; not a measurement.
{"formula": "Eu2As2O7", "space_group": "P1", "property": "a calculation that gave no result", "of": {"calculation": "a calculation of field gradients", "settings": {"element": "As", "spin_orbit": false}}, "method": {"name": "a calculation of field gradients, for the crystal as relaxed in r²SCAN", "program": "dft"}, "notes": ["The remaining notes are on the crystal's structure and ground state.", "r²SCAN can make the volume of a compound of divalent Eu 5% too small. It also binds trivalent Eu too weakly, by about 0.6 eV for each Eu atom beyond its usual error, in our test against measurement.", "r²SCAN can choose the wrong magnetic order in a metal."], "caution": "The crystal's structure or ground state is in some doubt; see the notes after the results.", "structure": {"cell": {"a": 6.92, "b": 6.964, "c": 7.101, "alpha": 91.6, "beta": 93.43, "gamma": 115.02}, "sites": [["Eu", "1a", 0, 0, 0], ["Eu", "1a", 0.0067, 0.5379, 0.299], ["Eu", "1a", 0.4899, 0.1006, 0.3719], ["Eu", "1a", 0.5095, 0.6239, 0.6523], ["As", "1a", 0.0149, 0.4784, 0.8132], ["As", "1a", 0.0225, 0.0628, 0.503], ["As", "1a", 0.4658, 0.5602, 0.184], ["As", "1a", 0.5747, 0.1543, 0.8687], ["O", "1a", 0.0391, 0.6695, 0.9864], ["O", "1a", 0.0671, 0.9191, 0.3231], ["O", "1a", 0.1267, 0.6122, 0.6203], ["O", "1a", 0.213, 0.3692, 0.1619], ["O", "1a", 0.2743, 0.2391, 0.5757], ["O", "1a", 0.3727, 0.1455, 0.9895], ["O", "1a", 0.4304, 0.7389, 0.3332], ["O", "1a", 0.5129, 0.971, 0.6908], ["O", "1a", 0.5794, 0.6747, 0.9914], ["O", "1a", 0.6297, 0.4833, 0.3217], ["O", "1a", 0.7018, 0.3894, 0.7501], ["O", "1a", 0.7533, 0.1597, 0.044], ["O", "1a", 0.8697, 0.1812, 0.4198], ["O", "1a", 0.8937, 0.8991, 0.6697]], "relaxed_in": "r²SCAN", "starting_structure": "a guess, made by putting other elements into another crystal's structure, and relaxing or resizing it with learned potentials"}, "ground_state": {"method": "r²SCAN", "program": "dft", "energy_above_hull_meV_per_atom": 0, "magnetic_order": "ferromagnetic", "kind_of_order_is_decided_in_this_method": false}, "notes_on_the_results": {"notes": ["It was stopped before it finished.", "The remaining notes are on the crystal's structure and ground state.", "Learned potentials relaxed some other structures of this formula and put them higher, and DFT didn't calculate them, so one may still be lower.", "Its Eu has a moment of about 6 μB, which marks it as trivalent, or nearly so. The real trivalent ion has no moment in its ground state, since its orbital moment, which is left out here, cancels its spin. r²SCAN also puts its one empty majority-spin 4f level at or just above the Fermi level, which closes any real gap or makes it far too narrow.", "The magnetic order is undecided, since the lowest states are too close to rank with confidence.", "The ground state's Fermi level lies less than 0.1 eV above a gap of about 0.4 eV, with 2 electrons between them for every 22 atoms, and less than 0.1 eV below a gap of about 2.2 eV, with 2 holes between them for every 22 atoms. r²SCAN puts europium's filled 4f states too high, which often closes a gap, and then makes its magnetic order unreliable. In that functional the crystal's electrons nearly fill whole bands, so the real one may well be a semiconductor."]}, "run_times": {"this_calculation": ["r²SCAN single point with electric field gradients, with its SCF unconverged, 3 runs (22 atoms, spin-polarised): from 28 min (7×7×7 k-mesh) to 2.5 h (9×9×9 k-mesh) on 16 vCPUs (Intel Xeon), summing to 4.6 h.", "r²SCAN single point with electric field gradients (22 atoms, 7×7×7 k-mesh, spin-polarised): 36 min on 32 vCPUs (Intel Xeon).", "r²SCAN single point with electric field gradients, out of memory (22 atoms, 9×9×9 k-mesh, spin-polarised): 4 s on 32 vCPUs (Intel Xeon).", "Together these used 92 vCPU-hours."]}}